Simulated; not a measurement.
{"material": "amorphous Ta₀.₉Sr₀.₁O₂.₃₅ on 4H-SiC", "family": "amorphous insulators on GaN and silicon carbide", "design": {"channel": "4H-SiC", "host": "Ta", "guest": "Sr", "share": 0.1, "nitrogen": 0}, "what": "one periodic stack of amorphous Ta₀.₉Sr₀.₁O₂.₃₅ and 4H-SiC(0001), with two interfaces", "formula": "Sr3Ta26C120H24O80Si120", "method": "Quenched from the melt with the learned potential PET-MAD, and partly relaxed in r²SCAN with the channel's inner planes held. The barriers use this stack's line-up, HSE06 edges for the channel, and dielectric-dependent PBE0 edges for the vibrating glass. The channel is two mirrored halves, whose backs are capped with hydrogen and face each other across a gap.", "check_against_measurements": {"summary": "Barriers for holes were compared with 18 photoemission values from three groups, mostly of simple oxides on GaN. A change of insulator within one group's values was 0.63 eV off, against 1.03 eV for predicting no change, but among the metal oxides alone it was hardly better than predicting no change. Barriers for electrons failed the same check (1.6 eV off, no better than no change), and oxynitrides, the interface's own dipole and the other properties are unchecked.", "properties": {"barrier for holes": {"bar": "missed, with an error in a change of 0.63 eV, where 0.5 was allowed and predicting no change gives 1.03", "least_change_taken_as_resolved": "0.65 eV"}}, "failed": {"barrier for electrons": "an error in a change of 1.63 eV, against a bar of 0.50 and 1.60 for predicting no change"}}, "known_limit": "Against 12 measured cases on GaN and SiC, ten of this method's conduction edges were within about 0.8 eV, as often high as low. MgO's was about 3 eV too low, and that of an oxide of Al and Ti 1.5 eV too high. So a change in the barrier for electrons between insulators was no better than predicting none.", "caveats": ["By our own rule, a cell is partly crystallised if its cations' strongest Bragg peak is over half a perfect crystal's. Glassy ones have 0.15 to 0.4 of it, and some lie between.", "The hybrid's gaps of these glasses can miss those of real films by about 2 eV either way. Silica's is 9.9 eV against a measured 8.9 (Afanas'ev and Stesmans, 2000), and MgO's barriers on GaN are 2.3 eV for holes and 0.1 for electrons, against a measured 1.2 and 2.8 (Supardan and colleagues, 2019)."], "quench_ps": 13.8, "partly_crystallised": false, "strongest_bragg_peak_of_the_cations": 0.324, "barriers_ev": {"electrons": 0.499, "holes": 2.099}, "r2scan_gap_at_one_k_point_ev": 2.258, "largest_force_left_ev_angstrom": 0.072, "structure_from_learned_potential": {"lattice_angstrom": [[9.228, 5.328, 0.0], [-9.228, 5.328, 0.0], [0.0, 0.0, 45.593]], "sites_fractional": [["Si", 0.9999, 0.5008, 0.6006], ["Si", 0.1653, 0.8412, 0.6006], ["Si", 0.001, 0.0114, 0.6], ["Si", 0.1702, 0.3386, 0.599], ["Si", 0.3324, 0.6742, 0.599], ["Si", 0.333, 0.1746, 0.6016], ["Si", 0.4983, 0.5094, 0.6025], ["Si", 0.6634, 0.839, 0.602], ["Si", 0.4984, 0.0051, 0.5992], ["Si", 0.6598, 0.3376, 0.602], ["Si", 0.8393, 0.6773, 0.6032], ["Si", 0.8302, 0.1693, 0.6], ["C", 0.1634, 0.6713, 0.5872], ["C", 0.3324, 0.0067, 0.5873], ["C", 0.1688, 0.1721, 0.5859], ["C", 0.3344, 0.5072, 0.5865], ["C", 0.5, 0.8387, 0.5861], ["C", 0.4976, 0.3415, 0.5877], ["C", 0.6689, 0.6727, 0.5894], ["C", 0.8301, 0.0026, 0.5871], ["C", 0.6658, 0.1742, 0.5868], ["C", 0.8324, 0.5047, 0.5894], ["C", 0.9992, 0.841, 0.5872], ["C", 0.9997, 0.335, 0.587], ["Si", 0.1659, 0.6674, 0.5457], ["Si", 0.3329, 0.0013, 0.5459], ["Si", 0.1674, 0.1673, 0.5453], ["Si", 0.334, 0.501, 0.5455], ["Si", 0.5004, 0.8342, 0.5454], ["Si", 0.4993, 0.3349, 0.5462], ["Si", 0.6673, 0.6677, 0.5468], ["Si", 0.8323, 0.9998, 0.5458], ["Si", 0.6665, 0.1683, 0.5457], ["Si", 0.8328, 0.5009, 0.5467], ["Si", 0.9994, 0.8344, 0.5459], ["Si", 0.9998, 0.3333, 0.5456], ["C", 0.1667, 0.5, 0.5321], ["C", 0.3333, 0.8333, 0.5321], ["C", 0.1667, 1.0, 0.5321], ["C", 0.3333, 0.3333, 0.5321], ["C", 0.5, 0.6667, 0.5321], ["C", 0.5, 0.1667, 0.5321], ["C", 0.6667, 0.5, 0.5321], ["C", 0.8333, 0.8333, 0.5321], ["C", 0.6667, 1.0, 0.5321], ["C", 0.8333, 0.3333, 0.5321], ["C", 0.0, 0.6667, 0.5321], ["C", 0.0, 0.1667, 0.5321], ["Si", 0.1667, 0.5, 0.4906], ["Si", 0.3333, 0.8333, 0.4906], ["Si", 0.1667, 1.0, 0.4906], ["Si", 0.3333, 0.3333, 0.4906], ["Si", 0.5, 0.6667, 0.4906], ["Si", 0.5, 0.1667, 0.4906], ["Si", 0.6667, 0.5, 0.4906], ["Si", 0.8333, 0.8333, 0.4906], ["Si", 0.6667, 1.0, 0.4906], ["Si", 0.8333, 0.3333, 0.4906], ["Si", 0.0, 0.6667, 0.4906], ["Si", 0.0, 0.1667, 0.4906], ["C", 0.1667, 0.6667, 0.4768], ["C", 0.3333, 0.0, 0.4768], ["C", 0.1667, 0.1667, 0.4768], ["C", 0.3333, 0.5, 0.4768], ["C", 0.5, 0.8333, 0.4768], ["C", 0.5, 0.3333, 0.4768], ["C", 0.6667, 0.6667, 0.4768], ["C", 0.8333, 0.0, 0.4768], ["C", 0.6667, 0.1667, 0.4768], ["C", 0.8333, 0.5, 0.4768], ["C", 0.0, 0.8333, 0.4768], ["C", 0.0, 0.3333, 0.4768], ["Si", 0.1667, 0.6667, 0.4354], ["Si", 0.3333, 0.0, 0.4354], ["Si", 0.1667, 0.1667, 0.4354], ["Si", 0.3333, 0.5, 0.4354], ["Si", 0.5, 0.8333, 0.4354], ["Si", 0.5, 0.3333, 0.4354], ["Si", 0.6667, 0.6667, 0.4354], ["Si", 0.8333, 0.0, 0.4354], ["Si", 0.6667, 0.1667, 0.4354], ["Si", 0.8333, 0.5, 0.4354], ["Si", 0.0, 0.8333, 0.4354], ["Si", 0.0, 0.3333, 0.4354], ["C", 1.0, 0.5, 0.4217], ["C", 0.1667, 0.8333, 0.4217], ["C", 0.0, 0.0, 0.4217], ["C", 0.1667, 0.3333, 0.4217], ["C", 0.3333, 0.6667, 0.4217], ["C", 0.3333, 0.1667, 0.4217], ["C", 0.5, 0.5, 0.4217], ["C", 0.6667, 0.8333, 0.4217], ["C", 0.5, 1.0, 0.4217], ["C", 0.6667, 0.3333, 0.4217], ["C", 0.8333, 0.6667, 0.4217], ["C", 0.8333, 0.1667, 0.4217], ["Si", 1.0, 0.5, 0.3802], ["Si", 0.1667, 0.8333, 0.3802], ["Si", 0.0, 0.0, 0.3802], ["Si", 0.1667, 0.3333, 0.3802], ["Si", 0.3333, 0.6667, 0.3802], ["Si", 0.3333, 0.1667, 0.3802], ["Si", 0.5, 0.5, 0.3802], ["Si", 0.6667, 0.8333, 0.3802], ["Si", 0.5, 1.0, 0.3802], ["Si", 0.6667, 0.3333, 0.3802], ["Si", 0.8333, 0.6667, 0.3802], ["Si", 0.8333, 0.1667, 0.3802], ["C", 0.1667, 0.6667, 0.3663], ["C", 0.3333, 0.0, 0.3663], ["C", 0.1667, 0.1667, 0.3663], ["C", 0.3333, 0.5, 0.3663], ["C", 0.5, 0.8333, 0.3663], ["C", 0.5, 0.3333, 0.3663], ["C", 0.6667, 0.6667, 0.3663], ["C", 0.8333, 0.0, 0.3663], ["C", 0.6667, 0.1667, 0.3663], ["C", 0.8333, 0.5, 0.3663], ["C", 0.0, 0.8333, 0.3663], ["C", 0.0, 0.3333, 0.3663], ["H", 0.1667, 0.6667, 0.3429], ["H", 0.3333, 0.0, 0.3429], ["H", 0.1667, 0.1667, 0.3429], ["H", 0.3333, 0.5, 0.3429], ["H", 0.5, 0.8333, 0.3429], ["H", 0.5, 0.3333, 0.3429], ["H", 0.6667, 0.6667, 0.3429], ["H", 0.8333, 0.0, 0.3429], ["H", 0.6667, 0.1667, 0.3429], ["H", 0.8333, 0.5, 0.3429], ["H", 0.0, 0.8333, 0.3429], ["H", 0.0, 0.3333, 0.3429], ["Si", 0.0016, 0.5013, 0.9996], ["Si", 0.1677, 0.8369, 0.9991], ["Si", 0.0019, 0.0034, 0.0005], ["Si", 0.1722, 0.3356, 0.0011], ["Si", 0.3353, 0.6685, 0.001], ["Si", 0.3366, 0.1714, 0.9992], ["Si", 0.5025, 0.5027, 0.0018], ["Si", 0.6604, 0.8333, 0.9989], ["Si", 0.4954, 0.9993, 0.9986], ["Si", 0.6728, 0.3351, 0.9983], ["Si", 0.8316, 0.6662, 0.0003], ["Si", 0.8375, 0.1692, 0.9998], ["C", 0.1671, 0.669, 0.0131], ["C", 0.3331, 0.0034, 0.0134], ["C", 0.1697, 0.168, 0.0144], ["C", 0.3355, 0.5019, 0.0148], ["C", 0.499, 0.8367, 0.0143], ["C", 0.505, 0.3351, 0.0133], ["C", 0.6676, 0.6705, 0.0139], ["C", 0.8317, 0.9996, 0.0129], ["C", 0.6673, 0.1661, 0.0122], ["C", 0.8347, 0.5012, 0.0138], ["C", 0.9994, 0.834, 0.0129], ["C", 0.0033, 0.335, 0.0139], ["Si", 0.1666, 0.6672, 0.0548], ["Si", 0.3333, 0.0007, 0.0548], ["Si", 0.1675, 0.1668, 0.0554], ["Si", 0.3335, 0.5002, 0.0557], ["Si", 0.5001, 0.8344, 0.0552], ["Si", 0.5011, 0.3332, 0.0549], ["Si", 0.6669, 0.6677, 0.0553], ["Si", 0.8326, 0.9998, 0.0548], ["Si", 0.6665, 0.1664, 0.0544], ["Si", 0.8333, 0.4999, 0.055], ["Si", 0.0, 0.8334, 0.0548], ["Si", 0.0005, 0.3336, 0.0552], ["C", 0.1667, 0.5, 0.0689], ["C", 0.3333, 0.8333, 0.0689], ["C", 0.1667, 1.0, 0.0689], ["C", 0.3333, 0.3333, 0.0689], ["C", 0.5, 0.6667, 0.0689], ["C", 0.5, 0.1667, 0.0689], ["C", 0.6667, 0.5, 0.0689], ["C", 0.8333, 0.8333, 0.0689], ["C", 0.6667, 1.0, 0.0689], ["C", 0.8333, 0.3333, 0.0689], ["C", 0.0, 0.6667, 0.0689], ["C", 0.0, 0.1667, 0.0689], ["Si", 0.1667, 0.5, 0.1104], ["Si", 0.3333, 0.8333, 0.1104], ["Si", 0.1667, 1.0, 0.1104], ["Si", 0.3333, 0.3333, 0.1104], ["Si", 0.5, 0.6667, 0.1104], ["Si", 0.5, 0.1667, 0.1104], ["Si", 0.6667, 0.5, 0.1104], ["Si", 0.8333, 0.8333, 0.1104], ["Si", 0.6667, 1.0, 0.1104], ["Si", 0.8333, 0.3333, 0.1104], ["Si", 0.0, 0.6667, 0.1104], ["Si", 0.0, 0.1667, 0.1104], ["C", 0.1667, 0.6667, 0.1243], ["C", 0.3333, 0.0, 0.1243], ["C", 0.1667, 0.1667, 0.1243], ["C", 0.3333, 0.5, 0.1243], ["C", 0.5, 0.8333, 0.1243], ["C", 0.5, 0.3333, 0.1243], ["C", 0.6667, 0.6667, 0.1243], ["C", 0.8333, 0.0, 0.1243], ["C", 0.6667, 0.1667, 0.1243], ["C", 0.8333, 0.5, 0.1243], ["C", 0.0, 0.8333, 0.1243], ["C", 0.0, 0.3333, 0.1243], ["Si", 0.1667, 0.6667, 0.1657], ["Si", 0.3333, 0.0, 0.1657], ["Si", 0.1667, 0.1667, 0.1657], ["Si", 0.3333, 0.5, 0.1657], ["Si", 0.5, 0.8333, 0.1657], ["Si", 0.5, 0.3333, 0.1657], ["Si", 0.6667, 0.6667, 0.1657], ["Si", 0.8333, 0.0, 0.1657], ["Si", 0.6667, 0.1667, 0.1657], ["Si", 0.8333, 0.5, 0.1657], ["Si", 0.0, 0.8333, 0.1657], ["Si", 0.0, 0.3333, 0.1657], ["C", 1.0, 0.5, 0.1794], ["C", 0.1667, 0.8333, 0.1794], ["C", 0.0, 0.0, 0.1794], ["C", 0.1667, 0.3333, 0.1794], ["C", 0.3333, 0.6667, 0.1794], ["C", 0.3333, 0.1667, 0.1794], ["C", 0.5, 0.5, 0.1794], ["C", 0.6667, 0.8333, 0.1794], ["C", 0.5, 1.0, 0.1794], ["C", 0.6667, 0.3333, 0.1794], ["C", 0.8333, 0.6667, 0.1794], ["C", 0.8333, 0.1667, 0.1794], ["Si", 1.0, 0.5, 0.2209], ["Si", 0.1667, 0.8333, 0.2209], ["Si", 0.0, 0.0, 0.2209], ["Si", 0.1667, 0.3333, 0.2209], ["Si", 0.3333, 0.6667, 0.2209], ["Si", 0.3333, 0.1667, 0.2209], ["Si", 0.5, 0.5, 0.2209], ["Si", 0.6667, 0.8333, 0.2209], ["Si", 0.5, 1.0, 0.2209], ["Si", 0.6667, 0.3333, 0.2209], ["Si", 0.8333, 0.6667, 0.2209], ["Si", 0.8333, 0.1667, 0.2209], ["C", 0.1667, 0.6667, 0.2347], ["C", 0.3333, 0.0, 0.2347], ["C", 0.1667, 0.1667, 0.2347], ["C", 0.3333, 0.5, 0.2347], ["C", 0.5, 0.8333, 0.2347], ["C", 0.5, 0.3333, 0.2347], ["C", 0.6667, 0.6667, 0.2347], ["C", 0.8333, 0.0, 0.2347], ["C", 0.6667, 0.1667, 0.2347], ["C", 0.8333, 0.5, 0.2347], ["C", 0.0, 0.8333, 0.2347], ["C", 0.0, 0.3333, 0.2347], ["H", 0.1667, 0.6667, 0.2582], ["H", 0.3333, 0.0, 0.2582], ["H", 0.1667, 0.1667, 0.2582], ["H", 0.3333, 0.5, 0.2582], ["H", 0.5, 0.8333, 0.2582], ["H", 0.5, 0.3333, 0.2582], ["H", 0.6667, 0.6667, 0.2582], ["H", 0.8333, 0.0, 0.2582], ["H", 0.6667, 0.1667, 0.2582], ["H", 0.8333, 0.5, 0.2582], ["H", 0.0, 0.8333, 0.2582], ["H", 0.0, 0.3333, 0.2582], ["O", 0.8828, 0.6754, 0.7013], ["O", 0.1959, 0.2216, 0.9151], ["O", 0.4973, 0.848, 0.681], ["Ta", 0.1423, 0.1897, 0.6636], ["O", 0.8721, 0.4563, 0.7532], ["O", 0.8675, 0.6988, 0.6396], ["O", 0.3144, 0.2562, 0.6891], ["O", 0.008, 0.0257, 0.965], ["O", 0.7519, 0.0218, 0.6977], ["O", 0.8602, 0.7366, 0.9035], ["O", 0.184, 0.9514, 0.9053], ["Ta", 0.7839, 0.5049, 0.7243], ["O", 0.0459, 0.2743, 0.6828], ["O", 0.0869, 0.9833, 0.681], ["Ta", 0.4923, 0.0307, 0.7696], ["O", 0.3141, 0.2967, 0.8061], ["Sr", 0.9478, 0.4334, 0.8069], ["Ta", 0.6004, 0.093, 0.8779], ["O", 0.3324, 0.1886, 0.6379], ["O", 0.6874, 0.7784, 0.8571], ["O", 0.1145, 0.6812, 0.6799], ["O", 0.6703, 0.7645, 0.8019], ["Ta", 0.2609, 0.7231, 0.8477], ["O", 0.363, 0.5223, 0.9195], ["O", 0.0888, 0.3481, 0.7773], ["Ta", 0.0203, 0.7858, 0.6686], ["O", 0.1831, 0.337, 0.6346], ["O", 0.9688, 0.9734, 0.8707], ["O", 0.4601, 0.0727, 0.9059], ["Ta", 0.4803, 0.7275, 0.9329], ["O", 0.99, 0.488, 0.9643], ["O", 0.4458, 0.9052, 0.8569], ["Ta", 0.153, 0.0083, 0.868], ["O", 0.8598, 0.1858, 0.9635], ["O", 0.1861, 0.3292, 0.9653], ["Ta", 0.4483, 0.652, 0.6644], ["O", 0.7449, 0.2063, 0.9052], ["O", 0.0472, 0.2745, 0.834], ["Ta", 0.5858, 0.8512, 0.8318], ["O", 0.4836, 0.162, 0.8003], ["Sr", 0.1917, 0.3908, 0.8775], ["O", 0.5587, 0.6678, 0.7004], ["Ta", 0.7342, 0.5779, 0.9277], ["O", 0.484, 0.8735, 0.7417], ["O", 0.611, 0.3837, 0.701], ["O", 0.1529, 0.8469, 0.6359], ["Ta", 0.1103, 0.2237, 0.8018], ["O", 0.8393, 0.4904, 0.9134], ["O", 0.8131, 0.1542, 0.6358], ["O", 0.6445, 0.843, 0.6381], ["O", 0.5841, 0.2308, 0.8545], ["O", 0.1674, 0.8517, 0.8497], ["Ta", 0.8546, 0.349, 0.9352], ["O", 0.5015, 0.5013, 0.966], ["O", 0.5428, 0.4034, 0.9167], ["Ta", 0.3198, 0.9334, 0.9321], ["O", 0.603, 0.4674, 0.8167], ["O", 0.0121, 0.0456, 0.6351], ["O", 0.403, 0.6684, 0.8374], ["O", 0.9449, 0.8081, 0.7779], ["O", 0.6291, 0.3317, 0.6374], ["Ta", 0.2552, 0.0761, 0.7173], ["Ta", 0.1004, 0.8354, 0.8065], ["Ta", 0.3727, 0.3572, 0.9371], ["O", 0.6333, 0.8226, 0.9636], ["O", 0.1089, 0.8974, 0.7324], ["O", 0.1415, 0.5784, 0.8709], ["O", 0.0037, 0.4814, 0.6365], ["O", 0.6967, 0.3387, 0.9624], ["O", 0.2578, 0.9111, 0.7832], ["O", 0.0169, 0.3356, 0.9198], ["Ta", 0.9691, 0.9502, 0.749], ["O", 0.4712, 0.9904, 0.9629], ["Sr", 0.9157, 0.2488, 0.7353], ["O", 0.6342, 0.1742, 0.6798], ["Ta", 0.5005, 0.2431, 0.6711], ["O", 0.8162, 0.6552, 0.9643], ["O", 0.6294, 0.6817, 0.9172], ["Ta", 0.6566, 0.0326, 0.6613], ["O", 0.368, 0.0552, 0.6867], ["O", 0.3355, 0.6778, 0.6345], ["O", 0.3996, 0.1187, 0.7441], ["O", 0.5046, 0.0103, 0.6347], ["Ta", 0.7723, 0.8543, 0.8929], ["Ta", 0.0692, 0.4838, 0.6747], ["O", 0.111, 0.1334, 0.7318], ["O", 0.3337, 0.7808, 0.9176], ["Ta", 0.608, 0.8498, 0.7172], ["O", 0.1756, 0.8504, 0.9635], ["O", 0.3479, 0.6692, 0.9659], ["O", 0.1132, 0.0125, 0.8203], ["O", 0.5323, 0.9251, 0.7994], ["O", 0.8801, 0.0363, 0.914], ["O", 0.7043, 0.5727, 0.7554], ["O", 0.911, 0.4266, 0.6988], ["O", 0.8945, 0.6435, 0.8166], ["O", 0.7787, 0.8665, 0.7363], ["O", 0.6016, 0.8842, 0.9043], ["Ta", 0.4619, 0.2743, 0.8272], ["Ta", 0.7384, 0.6378, 0.7953], ["O", 0.3116, 0.1994, 0.8594], ["O", 0.3478, 0.1923, 0.9629], ["O", 0.4905, 0.5315, 0.6387], ["O", 0.1555, 0.6739, 0.8123], ["O", 0.9554, 0.0616, 0.7794], ["Ta", 0.0197, 0.1704, 0.938], ["O", 0.2715, 0.5411, 0.6839], ["O", 0.6755, 0.1508, 0.7586], ["O", 0.7104, 0.0351, 0.8507]]}, "structure_after_r2scan": {"lattice_angstrom": [[9.228, 5.328, 0.0], [-9.228, 5.328, 0.0], [0.0, 0.0, 45.593]], "sites_fractional": [["Si", 0.9989, 0.4954, 0.6005], ["Si", 0.1649, 0.8351, 0.6007], ["Si", 0.0008, 0.0053, 0.6002], ["Si", 0.1687, 0.333, 0.5999], ["Si", 0.3314, 0.6682, 0.5994], ["Si", 0.3322, 0.169, 0.6011], ["Si", 0.4982, 0.5035, 0.6018], ["Si", 0.6635, 0.8335, 0.6014], ["Si", 0.4987, 0.0003, 0.5997], ["Si", 0.6598, 0.3313, 0.6021], ["Si", 0.8389, 0.6716, 0.6031], ["Si", 0.8304, 0.1644, 0.6001], ["C", 0.1633, 0.6664, 0.5873], ["C", 0.3324, 0.0016, 0.5876], ["C", 0.1679, 0.1678, 0.5862], ["C", 0.3329, 0.5016, 0.5867], ["C", 0.4988, 0.8339, 0.5864], ["C", 0.4978, 0.3364, 0.5877], ["C", 0.669, 0.668, 0.5891], ["C", 0.8308, 0.9984, 0.5871], ["C", 0.6657, 0.1689, 0.587], ["C", 0.8316, 0.4997, 0.5894], ["C", 0.9994, 0.8362, 0.5873], ["C", 0.9993, 0.3304, 0.5871], ["Si", 0.1659, 0.6665, 0.5458], ["Si", 0.3329, 0.0004, 0.5459], ["Si", 0.1672, 0.1668, 0.5454], ["Si", 0.3334, 0.4999, 0.5456], ["Si", 0.5001, 0.8335, 0.5455], ["Si", 0.4994, 0.334, 0.5461], ["Si", 0.6675, 0.6669, 0.5466], ["Si", 0.8325, 0.9992, 0.5458], ["Si", 0.6666, 0.1674, 0.5458], ["Si", 0.8326, 0.4999, 0.5467], ["Si", 0.9995, 0.8336, 0.546], ["Si", 0.9998, 0.3324, 0.5457], ["C", 0.1667, 0.5, 0.5321], ["C", 0.3333, 0.8333, 0.5321], ["C", 0.1667, 1.0, 0.5321], ["C", 0.3333, 0.3333, 0.5321], ["C", 0.5, 0.6667, 0.5321], ["C", 0.5, 0.1667, 0.5321], ["C", 0.6667, 0.5, 0.5321], ["C", 0.8333, 0.8333, 0.5321], ["C", 0.6667, 1.0, 0.5321], ["C", 0.8333, 0.3333, 0.5321], ["C", 0.0, 0.6667, 0.5321], ["C", 0.0, 0.1667, 0.5321], ["Si", 0.1667, 0.5, 0.4906], ["Si", 0.3333, 0.8333, 0.4906], ["Si", 0.1667, 1.0, 0.4906], ["Si", 0.3333, 0.3333, 0.4906], ["Si", 0.5, 0.6667, 0.4906], ["Si", 0.5, 0.1667, 0.4906], ["Si", 0.6667, 0.5, 0.4906], ["Si", 0.8333, 0.8333, 0.4906], ["Si", 0.6667, 1.0, 0.4906], ["Si", 0.8333, 0.3333, 0.4906], ["Si", 0.0, 0.6667, 0.4906], ["Si", 0.0, 0.1667, 0.4906], ["C", 0.1667, 0.6667, 0.4768], ["C", 0.3333, 0.0, 0.4768], ["C", 0.1667, 0.1667, 0.4768], ["C", 0.3333, 0.5, 0.4768], ["C", 0.5, 0.8333, 0.4768], ["C", 0.5, 0.3333, 0.4768], ["C", 0.6667, 0.6667, 0.4768], ["C", 0.8333, 0.0, 0.4768], ["C", 0.6667, 0.1667, 0.4768], ["C", 0.8333, 0.5, 0.4768], ["C", 0.0, 0.8333, 0.4768], ["C", 0.0, 0.3333, 0.4768], ["Si", 0.1667, 0.6667, 0.4354], ["Si", 0.3333, 0.0, 0.4354], ["Si", 0.1667, 0.1667, 0.4354], ["Si", 0.3333, 0.5, 0.4354], ["Si", 0.5, 0.8333, 0.4354], ["Si", 0.5, 0.3333, 0.4354], ["Si", 0.6667, 0.6667, 0.4354], ["Si", 0.8333, 0.0, 0.4354], ["Si", 0.6667, 0.1667, 0.4354], ["Si", 0.8333, 0.5, 0.4354], ["Si", 0.0, 0.8333, 0.4354], ["Si", 0.0, 0.3333, 0.4354], ["C", 1.0, 0.5, 0.4217], ["C", 0.1667, 0.8333, 0.4217], ["C", 0.0, 0.0, 0.4217], ["C", 0.1667, 0.3333, 0.4217], ["C", 0.3333, 0.6667, 0.4217], ["C", 0.3333, 0.1667, 0.4217], ["C", 0.5, 0.5, 0.4217], ["C", 0.6667, 0.8333, 0.4217], ["C", 0.5, 1.0, 0.4217], ["C", 0.6667, 0.3333, 0.4217], ["C", 0.8333, 0.6667, 0.4217], ["C", 0.8333, 0.1667, 0.4217], ["Si", 1.0, 0.5, 0.3802], ["Si", 0.1667, 0.8333, 0.3802], ["Si", 0.0, 0.0, 0.3802], ["Si", 0.1667, 0.3333, 0.3802], ["Si", 0.3333, 0.6667, 0.3802], ["Si", 0.3333, 0.1667, 0.3802], ["Si", 0.5, 0.5, 0.3802], ["Si", 0.6667, 0.8333, 0.3802], ["Si", 0.5, 1.0, 0.3802], ["Si", 0.6667, 0.3333, 0.3802], ["Si", 0.8333, 0.6667, 0.3802], ["Si", 0.8333, 0.1667, 0.3802], ["C", 0.1667, 0.6667, 0.3663], ["C", 0.3333, 0.0, 0.3663], ["C", 0.1667, 0.1667, 0.3663], ["C", 0.3333, 0.5, 0.3663], ["C", 0.5, 0.8333, 0.3663], ["C", 0.5, 0.3333, 0.3663], ["C", 0.6667, 0.6667, 0.3663], ["C", 0.8333, 0.0, 0.3663], ["C", 0.6667, 0.1667, 0.3663], ["C", 0.8333, 0.5, 0.3663], ["C", 0.0, 0.8333, 0.3663], ["C", 0.0, 0.3333, 0.3663], ["H", 0.1667, 0.6667, 0.3429], ["H", 0.3333, 0.0, 0.3429], ["H", 0.1667, 0.1667, 0.3429], ["H", 0.3333, 0.5, 0.3429], ["H", 0.5, 0.8333, 0.3429], ["H", 0.5, 0.3333, 0.3429], ["H", 0.6667, 0.6667, 0.3429], ["H", 0.8333, 0.0, 0.3429], ["H", 0.6667, 0.1667, 0.3429], ["H", 0.8333, 0.5, 0.3429], ["H", 0.0, 0.8333, 0.3429], ["H", 0.0, 0.3333, 0.3429], ["Si", 0.0016, 0.4982, 0.9998], ["Si", 0.1664, 0.8331, 0.9997], ["Si", 0.0017, 0.0003, 0.0009], ["Si", 0.1714, 0.3325, 0.0011], ["Si", 0.3345, 0.6646, 0.0016], ["Si", 0.3367, 0.169, 0.9999], ["Si", 0.5013, 0.5001, 0.0023], ["Si", 0.6601, 0.8304, 0.9995], ["Si", 0.4941, 0.9953, 0.9988], ["Si", 0.673, 0.3314, 0.9985], ["Si", 0.8312, 0.6633, 0.0001], ["Si", 0.8371, 0.1654, 0.9999], ["C", 0.1666, 0.6659, 0.0133], ["C", 0.3325, 0.0006, 0.0135], ["C", 0.1693, 0.1656, 0.0146], ["C", 0.3342, 0.4985, 0.0152], ["C", 0.4983, 0.8337, 0.0145], ["C", 0.5056, 0.3333, 0.0134], ["C", 0.6677, 0.6677, 0.0139], ["C", 0.8316, 0.9969, 0.0131], ["C", 0.6665, 0.1623, 0.0121], ["C", 0.8348, 0.4989, 0.0136], ["C", 0.9987, 0.831, 0.013], ["C", 0.0027, 0.3323, 0.0139], ["Si", 0.1664, 0.6665, 0.055], ["Si", 0.3331, 0.0002, 0.0549], ["Si", 0.1674, 0.1664, 0.0555], ["Si", 0.3331, 0.4995, 0.0559], ["Si", 0.4998, 0.8339, 0.0553], ["Si", 0.5014, 0.333, 0.055], ["Si", 0.667, 0.6672, 0.0553], ["Si", 0.8324, 0.9993, 0.0549], ["Si", 0.6663, 0.1655, 0.0544], ["Si", 0.8333, 0.4996, 0.0549], ["Si", 0.9997, 0.8327, 0.0549], ["Si", 0.0005, 0.3331, 0.0551], ["C", 0.1667, 0.5, 0.0689], ["C", 0.3333, 0.8333, 0.0689], ["C", 0.1667, 1.0, 0.0689], ["C", 0.3333, 0.3333, 0.0689], ["C", 0.5, 0.6667, 0.0689], ["C", 0.5, 0.1667, 0.0689], ["C", 0.6667, 0.5, 0.0689], ["C", 0.8333, 0.8333, 0.0689], ["C", 0.6667, 1.0, 0.0689], ["C", 0.8333, 0.3333, 0.0689], ["C", 0.0, 0.6667, 0.0689], ["C", 0.0, 0.1667, 0.0689], ["Si", 0.1667, 0.5, 0.1104], ["Si", 0.3333, 0.8333, 0.1104], ["Si", 0.1667, 1.0, 0.1104], ["Si", 0.3333, 0.3333, 0.1104], ["Si", 0.5, 0.6667, 0.1104], ["Si", 0.5, 0.1667, 0.1104], ["Si", 0.6667, 0.5, 0.1104], ["Si", 0.8333, 0.8333, 0.1104], ["Si", 0.6667, 1.0, 0.1104], ["Si", 0.8333, 0.3333, 0.1104], ["Si", 0.0, 0.6667, 0.1104], ["Si", 0.0, 0.1667, 0.1104], ["C", 0.1667, 0.6667, 0.1243], ["C", 0.3333, 0.0, 0.1243], ["C", 0.1667, 0.1667, 0.1243], ["C", 0.3333, 0.5, 0.1243], ["C", 0.5, 0.8333, 0.1243], ["C", 0.5, 0.3333, 0.1243], ["C", 0.6667, 0.6667, 0.1243], ["C", 0.8333, 0.0, 0.1243], ["C", 0.6667, 0.1667, 0.1243], ["C", 0.8333, 0.5, 0.1243], ["C", 0.0, 0.8333, 0.1243], ["C", 0.0, 0.3333, 0.1243], ["Si", 0.1667, 0.6667, 0.1657], ["Si", 0.3333, 0.0, 0.1657], ["Si", 0.1667, 0.1667, 0.1657], ["Si", 0.3333, 0.5, 0.1657], ["Si", 0.5, 0.8333, 0.1657], ["Si", 0.5, 0.3333, 0.1657], ["Si", 0.6667, 0.6667, 0.1657], ["Si", 0.8333, 0.0, 0.1657], ["Si", 0.6667, 0.1667, 0.1657], ["Si", 0.8333, 0.5, 0.1657], ["Si", 0.0, 0.8333, 0.1657], ["Si", 0.0, 0.3333, 0.1657], ["C", 1.0, 0.5, 0.1794], ["C", 0.1667, 0.8333, 0.1794], ["C", 0.0, 0.0, 0.1794], ["C", 0.1667, 0.3333, 0.1794], ["C", 0.3333, 0.6667, 0.1794], ["C", 0.3333, 0.1667, 0.1794], ["C", 0.5, 0.5, 0.1794], ["C", 0.6667, 0.8333, 0.1794], ["C", 0.5, 1.0, 0.1794], ["C", 0.6667, 0.3333, 0.1794], ["C", 0.8333, 0.6667, 0.1794], ["C", 0.8333, 0.1667, 0.1794], ["Si", 1.0, 0.5, 0.2209], ["Si", 0.1667, 0.8333, 0.2209], ["Si", 0.0, 0.0, 0.2209], ["Si", 0.1667, 0.3333, 0.2209], ["Si", 0.3333, 0.6667, 0.2209], ["Si", 0.3333, 0.1667, 0.2209], ["Si", 0.5, 0.5, 0.2209], ["Si", 0.6667, 0.8333, 0.2209], ["Si", 0.5, 1.0, 0.2209], ["Si", 0.6667, 0.3333, 0.2209], ["Si", 0.8333, 0.6667, 0.2209], ["Si", 0.8333, 0.1667, 0.2209], ["C", 0.1667, 0.6667, 0.2347], ["C", 0.3333, 0.0, 0.2347], ["C", 0.1667, 0.1667, 0.2347], ["C", 0.3333, 0.5, 0.2347], ["C", 0.5, 0.8333, 0.2347], ["C", 0.5, 0.3333, 0.2347], ["C", 0.6667, 0.6667, 0.2347], ["C", 0.8333, 0.0, 0.2347], ["C", 0.6667, 0.1667, 0.2347], ["C", 0.8333, 0.5, 0.2347], ["C", 0.0, 0.8333, 0.2347], ["C", 0.0, 0.3333, 0.2347], ["H", 0.1667, 0.6667, 0.2582], ["H", 0.3333, 0.0, 0.2582], ["H", 0.1667, 0.1667, 0.2582], ["H", 0.3333, 0.5, 0.2582], ["H", 0.5, 0.8333, 0.2582], ["H", 0.5, 0.3333, 0.2582], ["H", 0.6667, 0.6667, 0.2582], ["H", 0.8333, 0.0, 0.2582], ["H", 0.6667, 0.1667, 0.2582], ["H", 0.8333, 0.5, 0.2582], ["H", 0.0, 0.8333, 0.2582], ["H", 0.0, 0.3333, 0.2582], ["O", 0.8818, 0.649, 0.7005], ["O", 0.1998, 0.2133, 0.9161], ["O", 0.5028, 0.8314, 0.6817], ["Ta", 0.1488, 0.1721, 0.6638], ["O", 0.8621, 0.4189, 0.7516], ["O", 0.8664, 0.689, 0.6396], ["O", 0.3183, 0.2278, 0.6902], ["O", 0.0087, 0.0196, 0.9654], ["O", 0.7589, 0.0029, 0.6965], ["O", 0.8621, 0.7303, 0.9011], ["O", 0.1794, 0.9292, 0.9046], ["Ta", 0.7798, 0.4774, 0.7231], ["O", 0.056, 0.2524, 0.6846], ["O", 0.0847, 0.9644, 0.6821], ["Ta", 0.5016, 0.9891, 0.7711], ["O", 0.313, 0.2589, 0.8061], ["Sr", 0.9333, 0.384, 0.8047], ["Ta", 0.6005, 0.0551, 0.8815], ["O", 0.3294, 0.1772, 0.6377], ["O", 0.661, 0.7149, 0.8598], ["O", 0.1173, 0.6641, 0.6795], ["O", 0.6724, 0.7218, 0.804], ["Ta", 0.255, 0.6832, 0.8492], ["O", 0.3666, 0.5152, 0.9188], ["O", 0.0847, 0.3109, 0.7752], ["Ta", 0.0192, 0.7678, 0.6686], ["O", 0.1777, 0.3272, 0.6358], ["O", 0.9662, 0.9534, 0.8683], ["O", 0.4566, 0.0479, 0.9056], ["Ta", 0.4783, 0.7146, 0.9344], ["O", 0.9917, 0.4827, 0.9642], ["O", 0.4444, 0.8617, 0.8571], ["Ta", 0.1454, 0.9714, 0.8662], ["O", 0.8607, 0.1786, 0.9635], ["O", 0.1854, 0.3243, 0.9652], ["Ta", 0.4485, 0.6375, 0.664], ["O", 0.7418, 0.1928, 0.9054], ["O", 0.0472, 0.2402, 0.832], ["Ta", 0.5761, 0.7986, 0.8343], ["O", 0.471, 0.1132, 0.7999], ["Sr", 0.2002, 0.361, 0.8752], ["O", 0.567, 0.6467, 0.6981], ["Ta", 0.7427, 0.5778, 0.9265], ["O", 0.4988, 0.8403, 0.7427], ["O", 0.6069, 0.3569, 0.7009], ["O", 0.1532, 0.835, 0.6363], ["Ta", 0.1126, 0.191, 0.7998], ["O", 0.8451, 0.4837, 0.913], ["O", 0.8142, 0.1459, 0.636], ["O", 0.6457, 0.8346, 0.6376], ["O", 0.5796, 0.1807, 0.8532], ["O", 0.1613, 0.8088, 0.8504], ["Ta", 0.858, 0.344, 0.9358], ["O", 0.4964, 0.4997, 0.9664], ["O", 0.5492, 0.4028, 0.9174], ["Ta", 0.3122, 0.9131, 0.9327], ["O", 0.6045, 0.4192, 0.8147], ["O", 0.0135, 0.0317, 0.6356], ["O", 0.3904, 0.6189, 0.8378], ["O", 0.9485, 0.7645, 0.7766], ["O", 0.6285, 0.3168, 0.6376], ["Ta", 0.2637, 0.0416, 0.7176], ["Ta", 0.0996, 0.7875, 0.8063], ["Ta", 0.3766, 0.352, 0.9378], ["O", 0.6314, 0.8188, 0.9643], ["O", 0.1154, 0.8604, 0.7306], ["O", 0.1467, 0.5465, 0.8746], ["O", 0.9994, 0.4721, 0.6362], ["O", 0.699, 0.3302, 0.9626], ["O", 0.2589, 0.8587, 0.7836], ["O", 0.014, 0.3229, 0.9192], ["Ta", 0.9785, 0.9145, 0.7496], ["O", 0.4656, 0.9807, 0.963], ["Sr", 0.915, 0.2218, 0.733], ["O", 0.636, 0.1544, 0.6815], ["Ta", 0.4984, 0.2167, 0.6703], ["O", 0.8184, 0.6509, 0.9638], ["O", 0.64, 0.6864, 0.9193], ["Ta", 0.6603, 0.0175, 0.6612], ["O", 0.3652, 0.0252, 0.6842], ["O", 0.3328, 0.6663, 0.6351], ["O", 0.4095, 0.0684, 0.7429], ["O", 0.5063, 0.0047, 0.6355], ["Ta", 0.7684, 0.8467, 0.8904], ["Ta", 0.0758, 0.4706, 0.6732], ["O", 0.1354, 0.1034, 0.7372], ["O", 0.3274, 0.7617, 0.9185], ["Ta", 0.6207, 0.8261, 0.716], ["O", 0.1707, 0.8399, 0.9639], ["O", 0.3445, 0.66, 0.9664], ["O", 0.1176, 0.9679, 0.8196], ["O", 0.5397, 0.8858, 0.8012], ["O", 0.8842, 0.0223, 0.9138], ["O", 0.7007, 0.5434, 0.754], ["O", 0.9179, 0.4064, 0.6974], ["O", 0.8918, 0.6018, 0.8161], ["O", 0.7953, 0.8474, 0.7341], ["O", 0.5968, 0.8774, 0.9058], ["Ta", 0.4607, 0.2295, 0.8272], ["Ta", 0.7363, 0.5954, 0.7949], ["O", 0.3086, 0.1604, 0.8592], ["O", 0.3513, 0.1912, 0.9637], ["O", 0.4906, 0.52, 0.638], ["O", 0.1438, 0.622, 0.8142], ["O", 0.9569, 0.0182, 0.7808], ["Ta", 0.0204, 0.1618, 0.938], ["O", 0.2757, 0.5253, 0.6846], ["O", 0.6881, 0.1177, 0.7637], ["O", 0.7142, 0.9738, 0.8573]]}, "definitions": "The barrier for holes is the channel's valence edge less the insulator's, and that for electrons is the insulator's conduction edge less the channel's. By our own rule, the glass's valence edge passes over one filled level for every 20 anions, which in oxides usually puts it 0.2 to 0.7 eV under the highest, and with nitrogen can put it further. Its conduction edge passes over up to as many empty levels that are spread over fewer than ten atoms.", "run_times": ["r²SCAN and HSE06 on the channel's crystal (8 atoms): 8 s on 16 vCPUs (Intel Xeon).", "melt, quench and vibrations of the glass with PET-MAD, 6 runs (97 atoms): 2,061 to 2,220 s each on 4 vCPUs (AMD EPYC).", "r²SCAN relaxation of the glass in the DFT code, 6 runs (97 atoms): 237 to 556 s each on 16 vCPUs (AMD EPYC, Intel Xeon).", "levels of the glass in the DFT code, once with HSE06 and twice with dielectric-dependent PBE0, 6 runs (97 atoms): 220 to 418 s each on 16 vCPUs (AMD EPYC, Intel Xeon).", "melt and quench of the insulator on the channel with PET-MAD, 10 runs (277 atoms): 1,238 to 3,341 s each on 16 vCPUs (AMD EPYC).", "r²SCAN relaxation of the stack in the DFT code, 10 runs (373 atoms): 263 to 533 s each on 16 vCPUs (AMD EPYC, Intel Xeon)."]}